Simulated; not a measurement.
{"formula": "CaV4O6", "space_group": "P2_1/m", "property": "vacancy", "of": {"defect": "V vacancy", "charge": 0}, "method": {"name": "r²SCAN+U (U = 1 eV on V) supercell, relaxed in a fixed cell", "program": "dft", "known_error": ""}, "notes": ["Only the neutral defect was calculated, though in a crystal with a gap a charged one may cost less.", "An element's sites are numbered in the order in which the structure lists them.", "The remaining notes are on the crystal's structure and ground state.", "In our tests on oxides, the gap in r²SCAN with a U missed measured ones by 0.5 eV on average, and was about as often too wide as too narrow.", "r²SCAN+U can choose the wrong magnetic order, or give one to a crystal that really has none.", "With a U, an order of the d orbitals can distort a crystal far more than it really does."], "structure": {"cell": {"a": 3.039, "b": 15.339, "c": 5.14, "beta": 106.02}, "sites": [["Ca", "2e", 0.1485, 0.25, 0.3141], ["V", "4f", 0.0978, 0.6344, 0.1856], ["V", "4f", 0.3774, 0.5425, 0.7165], ["O", "2a", 0, 0, 0], ["O", "2e", 0.8133, 0.25, 0.6637], ["O", "4f", 0.2633, 0.0825, 0.5481], ["O", "4f", 0.4629, 0.6551, 0.9112]], "relaxed_in": "r²SCAN+U (U = 1 eV on V)", "starting_structure": "a calculated one from the Materials Project"}, "values": {"formation_energy_with_its_atom_put_in_its_element_eV": null, "element_as": null, "change_of_net_moment_muB": null}, "ground_state": {"method": "r²SCAN+U", "program": "dft", "energy_above_hull_meV_per_atom": 17, "magnetic_order": "antiferromagnetic"}, "notes_on_the_results": {"notes": ["Its energy isn't settled. The crystal itself has a lower form, into which the defect lets it relax. With the atom put back, the supercell of 132 atoms relaxes to 2 meV per atom under the crystal, or 0.23 eV in all. There V has moved furthest, by 0.05 Å, and to within 0.1 Å the space group is P2_1/c. In a supercell of 132 atoms that repeats every 9.1 Å, the calculation gave 0.78 eV for the vacancy on V2, against V's fitted energy. The vacancy is set against the supercell relaxed without it, which lies 0.23 eV under the undistorted crystal. The cell's net moment changed by 4.99 μB. A lone vacancy's energy in this crystal may be very different, so nothing here counts as a value. A learned potential (PET-OMat) gave DFT its first guess. Five further starting structures for DFT, on one of the sites, had a new bond or two between the vacancy's anions, or one anion moved into the empty site. Those gave no clearly lower form.", "The remaining notes are on the crystal's structure and ground state.", "The crystal's relaxation began in space group Cmcm with 22 atoms in the primitive cell, and didn't keep that symmetry."]}, "run_times": {"this_property": ["The learned potential PET-OMat, relaxations of a supercell with a vacancy (131 atoms, 2 defect positions): 91 s on 16 vCPUs (AMD EPYC).", "r²SCAN+U relaxation in a fixed cell, 4 runs (131 atoms, 8 k-points, spin-polarised): from 25 s (16 steps) to 38 s (17 steps) on one H100 GPU, summing to 2.1 min.", "r²SCAN+U relaxation in a fixed cell, 3 runs (8 k-points, spin-polarised): from 12 min (132 atoms, 15 steps) to 20 min (131 atoms, 18 steps) on 16 vCPUs, summing to 52 min.", "r²SCAN+U single point (44 atoms, 24 k-points, spin-polarised): 45 s on 4 vCPUs (Intel Xeon Platinum 8488C).", "r²SCAN+U single point, 2 runs (spin-polarised): 25 s (44 atoms, 96 k-points) and 11 min (131 atoms, 32 k-points) on 16 vCPUs (AMD EPYC).", "r²SCAN+U single point (132 atoms, 32 k-points, spin-polarised): 6.2 min on 32 vCPUs (Intel Xeon).", "r²SCAN+U relaxation in a fixed cell, 16 runs (131 atoms, 8 k-points, spin-polarised): from 4.1 min (3 steps) to 48 min (50 steps) on 16 vCPUs, summing to 6.4 h.", "r²SCAN+U relaxation in a fixed cell, unconverged, 2 runs (131 atoms, 8 k-points, spin-polarised, 61 steps): 41 to 52 min each on 16 vCPUs (Intel Xeon).", "Together these used 147 vCPU-hours and 2.1 min of an H100.", "Its runs, timed or not, include those on the perfect crystal, but not any shared ones behind its element's energy."]}}